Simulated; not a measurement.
{"formula": "AlP3", "space_group": "R-3m", "property": "plasma frequency and Fermi velocity", "method": {"name": "r²SCAN", "program": "The DFT code and BoltzTraP2 26.3.1", "known_error": "In our tests on 28 metals, its plasma frequencies missed the measured ones by 13% in the median and were mostly too high, most of all in the magnets Fe and FeSn, at 1.7 and 2.6 times the measured."}, "notes": ["BoltzTraP2 interpolated the bands from 462 irreducible k-points. The sums over the Fermi surface are at 300 K, without spin–orbit coupling. The plasma frequency is Drude's, unscreened. All electrons are taken to have one mean free path λ, which isn't calculated. Correlations that make electrons heavier are left out."], "caution": "Some of these results are doubtful; see the notes after them.", "values": {"plasma_frequency_eV": 1.08, "rms_fermi_velocity_1e5_m_per_s": 4.75, "resistivity_times_mean_free_path_1e-16_ohm_m2": 204, "lowest_plasma_frequency_eV": 1.07, "highest_plasma_frequency_eV": 1.09, "resistivity_times_mean_free_path_along_best_axis_1e-16_ohm_m2": 203, "resistivity_times_mean_free_path_along_worst_axis_1e-16_ohm_m2": 208}, "structure": {"cell": {"a": 7.141, "c": 9.307}, "sites": [["Al", "6c", 0, 0, 0.2353], ["P", "18h", 0.1557, 0.8443, 0.5574]], "relaxed_in": "r²SCAN", "starting_structure": "a calculated one from the Alexandria database"}, "ground_state": {"method": "r²SCAN", "program": "dft", "energy_above_hull_meV_per_atom": 135, "magnetic_order": "none"}, "notes_on_the_results": {"notes": ["The plasma frequency is 1.07 eV in the ab plane and 1.09 along c, with a root mean square of 1.08. On their own k-mesh, these sums have 0.034 states per eV and atom at the Fermi level.", "The resistivity times λ is 203 × 10⁻¹⁶ Ω m² in the ab plane and 208 along c, with a harmonic mean of 204.", "In this method it has few carriers, whose number rests on a slight overlap of the bands, so these figures are only rough."]}, "run_times": {"this_property": ["r²SCAN single point with band energies (8 atoms, 500 k-points, bands at 85 k-points): 9 s on 4 vCPUs (Intel Xeon).", "r²SCAN single point with band energies, 4 runs (8 atoms, 500 k-points): from 4 s (bands at 462 k-points) to 8 s (bands at 320 k-points) on 16 vCPUs, summing to 22 s.", "BoltzTraP2, band interpolation and Boltzmann transport, 3 runs (8 atoms): from 3 s (3 bands, 85 irreducible k-points) to 5 s (4 bands, 462 irreducible k-points) on 4 vCPUs (Intel Xeon), summing to 12 s.", "Together these used 7.3 vCPU-minutes."]}}